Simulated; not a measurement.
{"material": "Hf(0001) on MoN(10−11) (δ-MoN structure)", "family": "metal films on ceramics with which they would react", "design": {"metal": "Hf(0001)", "substrate": "MoN(10-11)"}, "interface": "Hf(0001) on MoN(10−11) (δ-MoN structure)", "metal_structure": "hcp", "model": "A clean film on a clean face, at 0 K. It is strained to a common cell with at least six of its atoms to a layer, and never to a smaller one or a multiple of that, even where the two lattices match, so it usually meets the face at many different sites. The work of adhesion is the work to part them, or twice the metal's surface energy if that is less. The contact angle follows from it by the Young–Dupré equation.", "method": "r²SCAN+rVV10 with PAW at 450 eV, in the DFT code. The learned potential PET-MAD searched for the face's reconstruction and the film's placing, and DFT relaxed the lowest that it found, with the ceramic's lower half held and the film's outer layers rigid. There is no dipole correction. Each material's crystal and surface energy, and an insulator's band edges, were calculated once beforehand, and aren't among this design's timed runs.", "check_against_measurements": {"summary": "This method failed its check. On 45 pairs that would react, changes in the work of adhesion were 1.3 J/m² from those of liquid drops, mostly read at second hand, where 0.45 was allowed and predicting none gives 0.94. Under half of the large changes had the right sign. The drops' works were divided by 0.78, for temperature. A real drop lies on the products of its reaction, while this film lies on the unreacted crystal. The angle was not scored, and the height and any barrier are unchecked.", "properties": {}}, "work_of_adhesion_J_per_m2": 4.33, "work_to_part_J_per_m2": 4.72, "work_to_part_before_sides_relax_J_per_m2": 5.41, "work_to_part_by_PET_MAD_J_per_m2": 4.1, "given_back_as_sides_relax_J_per_m2": {"film": 0.27, "ceramic": 0.42}, "contact_angle_degrees": 0, "metal_surface_energy_J_per_m2": 2.17, "ceramic_surface_energy_mean_of_both_faces_J_per_m2": 2.66, "first_layer_above_highest_ceramic_atom_angstrom": 1.58, "first_layer_to_nearest_ceramic_atom": {"Hf–N": {"least_angstrom": 2.07, "mean_angstrom": 2.46, "film_atoms": 10, "film_atoms_near_the_least": 7, "near_means_within_angstrom": 0.35}, "Hf–Mo": {"least_angstrom": 2.76, "mean_angstrom": 2.82, "film_atoms": 10, "film_atoms_near_the_least": 10, "near_means_within_angstrom": 0.35}}, "in_the_top_angstrom_of_a_cell_of_the_bare_face": "4 N and 4 Mo", "area_angstrom2": 85.9, "film_principal_strains": [0.0332, -0.0546], "angle_as_laid_between_film_shortest_in_plane_bond_and_face_shortest_repeat_degrees": 13.4, "k_mesh": [4, 3, 1], "crystals": ["MoN is indexed in P63mc, with a = 5.723 Å, c = 5.630 Å, as DFT relaxed it. It started from the Crystallography Open Database's entry 1532798, which PET-MAD relaxed first."], "structure_relaxed_by_PET_MAD": {"cell_angstrom": [[-5.988, -5.347, 0.0], [10.068, -5.347, 0.0], [0.0, 0.0, 30.525]], "elements": ["N", "N", "N", "N", "Mo", "Mo", "Mo", "Mo", "Mo", "Mo", "Mo", "Mo", "N", "N", "N", "N", "N", "N", "N", "N", "Mo", "Mo", "Mo", "Mo", "Mo", "Mo", "Mo", "Mo", "N", "N", "N", "N", "N", "N", "N", "N", "Mo", "Mo", "Mo", "Mo", "Mo", "Mo", "Mo", "Mo", "N", "N", "N", "N", "N", "N", "N", "N", "Mo", "Mo", "Mo", "Mo", "Mo", "Mo", "Mo", "Mo", "N", "N", "N", "N", "N", "N", "N", "N", "Mo", "Mo", "Mo", "Mo", "Mo", "Mo", "Mo", "Mo", "N", "N", "N", "N", "N", "N", "N", "N", "Mo", "Mo", "Mo", "Mo", "Mo", "Mo", "Mo", "Mo", "N", "N", "N", "N", "Hf", "Hf", "Hf", "Hf", "Hf", "Hf", "Hf", "Hf", "Hf", "Hf", "Hf", "Hf", "Hf", "Hf", "Hf", "Hf", "Hf", "Hf", "Hf", "Hf", "Hf", "Hf", "Hf", "Hf", "Hf", "Hf", "Hf", "Hf", "Hf", "Hf", "Hf", "Hf", "Hf", "Hf", "Hf", "Hf", "Hf", "Hf", "Hf", "Hf"], "positions_angstrom": [[7.078, -6.489, 5.5], [-0.95, -6.489, 5.5], [-1.985, -3.822, 5.52], [6.043, -3.822, 5.52], [0.099, -3.026, 5.948], [2.14, -8.374, 5.948], [5.237, -5.67, 5.96], [-2.791, -5.67, 5.96], [6.252, -8.326, 5.959], [4.212, -2.978, 5.959], [9.131, -5.705, 5.964], [1.103, -5.705, 5.964], [-4.926, -4.945, 6.04], [3.102, -4.945, 6.04], [4.111, -7.618, 6.036], [2.071, -2.271, 6.036], [0.043, -4.558, 7.403], [8.071, -4.558, 7.403], [-0.96, -1.918, 7.4], [1.08, -7.266, 7.4], [7.036, -6.511, 7.582], [-0.992, -6.511, 7.582], [3.047, -6.474, 7.509], [1.007, -1.127, 7.509], [4.079, -9.185, 7.502], [2.039, -3.837, 7.502], [-2.009, -3.823, 7.6], [6.019, -3.823, 7.6], [6.102, -8.398, 8.037], [4.062, -3.05, 8.037], [5.085, -5.715, 8.037], [-2.943, -5.715, 8.037], [3.303, -7.934, 9.15], [1.263, -2.587, 9.15], [-5.841, -5.287, 9.165], [2.187, -5.287, 9.165], [-3.779, -4.519, 9.644], [4.249, -4.519, 9.644], [-0.744, -1.941, 9.602], [1.296, -7.289, 9.602], [0.192, -4.395, 9.602], [8.22, -4.395, 9.602], [5.31, -7.163, 9.653], [3.27, -1.815, 9.653], [7.332, -6.391, 9.768], [-0.696, -6.391, 9.768], [-1.842, -3.766, 9.885], [6.187, -3.766, 9.885], [4.153, -6.081, 11.128], [-3.873, -6.07, 11.206], [5.208, -8.731, 11.18], [3.166, -3.379, 11.182], [3.166, -8.03, 11.31], [1.126, -2.68, 11.315], [7.17, -7.922, 11.307], [-0.854, -7.906, 11.306], [6.186, -5.375, 11.295], [-1.84, -5.357, 11.311], [4.136, -10.608, 11.295], [2.1, -5.267, 11.29], [0.134, -4.546, 11.782], [8.147, -4.544, 11.794], [-0.846, -1.852, 11.747], [1.191, -7.204, 11.755], [-2.66, -4.061, 12.917], [5.363, -4.085, 12.834], [6.356, -6.783, 12.928], [-1.679, -6.761, 12.956], [8.382, -6.063, 13.403], [0.346, -6.053, 13.403], [5.407, -8.695, 13.404], [3.385, -3.33, 13.369], [4.325, -5.955, 13.316], [-3.665, -5.927, 13.38], [-0.689, -3.275, 13.4], [1.326, -8.619, 13.4], [3.341, -7.879, 13.542], [1.362, -2.545, 13.527], [-5.706, -5.22, 13.54], [2.323, -5.236, 13.552], [-1.695, -2.236, 14.969], [0.198, -7.542, 14.959], [-0.678, -4.846, 14.821], [7.316, -4.911, 14.929], [-2.813, -4.1, 15.142], [5.305, -4.216, 14.959], [1.256, -4.107, 14.993], [3.249, -9.441, 14.997], [0.261, -1.434, 14.988], [2.219, -6.782, 15.061], [6.195, -6.761, 15.044], [-1.802, -6.647, 15.092], [4.275, -6.024, 15.376], [-3.731, -5.977, 15.847], [5.319, -8.666, 15.602], [3.562, -3.295, 15.703], [-3.815, -7.841, 17.181], [-2.372, -5.267, 17.656], [-7.099, -7.864, 17.176], [-0.522, -7.923, 17.272], [0.745, -5.218, 17.527], [1.387, -10.456, 17.15], [2.648, -7.896, 17.647], [-2.143, -10.503, 17.236], [4.66, -10.464, 17.242], [5.932, -7.85, 17.588], [-3.447, -9.676, 19.909], [-2.055, -7.074, 19.925], [-0.68, -4.266, 19.974], [-0.189, -9.712, 19.852], [1.048, -6.973, 19.984], [1.621, -12.326, 19.933], [2.999, -9.717, 19.949], [4.328, -6.947, 19.98], [-5.238, -7.003, 19.877], [6.124, -9.658, 19.983], [-3.754, -7.821, 22.511], [-2.365, -5.147, 22.511], [-6.965, -7.821, 22.511], [-0.542, -7.821, 22.511], [0.846, -5.147, 22.511], [1.281, -10.495, 22.511], [2.669, -7.821, 22.511], [-1.931, -10.495, 22.511], [4.492, -10.495, 22.511], [5.88, -7.821, 22.511], [-3.609, -9.604, 25.025], [-2.22, -6.93, 25.025], [-0.832, -4.256, 25.025], [-0.397, -9.604, 25.025], [0.991, -6.93, 25.025], [1.426, -12.277, 25.025], [2.814, -9.604, 25.025], [4.202, -6.93, 25.025], [-5.432, -6.93, 25.025], [6.025, -9.604, 25.025]]}, "structure_relaxed_by_DFT": {"cell_angstrom": [[-5.988, -5.347, 0.0], [10.068, -5.347, 0.0], [0.0, 0.0, 30.525]], "elements": ["N", "N", "N", "N", "Mo", "Mo", "Mo", "Mo", "Mo", "Mo", "Mo", "Mo", "N", "N", "N", "N", "N", "N", "N", "N", "Mo", "Mo", "Mo", "Mo", "Mo", "Mo", "Mo", "Mo", "N", "N", "N", "N", "N", "N", "N", "N", "Mo", "Mo", "Mo", "Mo", "Mo", "Mo", "Mo", "Mo", "N", "N", "N", "N", "N", "N", "N", "N", "Mo", "Mo", "Mo", "Mo", "Mo", "Mo", "Mo", "Mo", "N", "N", "N", "N", "N", "N", "N", "N", "Mo", "Mo", "Mo", "Mo", "Mo", "Mo", "Mo", "Mo", "N", "N", "N", "N", "N", "N", "N", "N", "Mo", "Mo", "Mo", "Mo", "Mo", "Mo", "Mo", "Mo", "N", "N", "N", "N", "Hf", "Hf", "Hf", "Hf", "Hf", "Hf", "Hf", "Hf", "Hf", "Hf", "Hf", "Hf", "Hf", "Hf", "Hf", "Hf", "Hf", "Hf", "Hf", "Hf", "Hf", "Hf", "Hf", "Hf", "Hf", "Hf", "Hf", "Hf", "Hf", "Hf", "Hf", "Hf", "Hf", "Hf", "Hf", "Hf", "Hf", "Hf", "Hf", "Hf"], "positions_angstrom": [[7.078, -6.489, 5.5], [-0.95, -6.489, 5.5], [-1.985, -3.822, 5.52], [6.043, -3.822, 5.52], [0.099, -3.026, 5.948], [2.14, -8.374, 5.948], [5.237, -5.67, 5.96], [-2.791, -5.67, 5.96], [6.252, -8.326, 5.959], [4.212, -2.978, 5.959], [9.131, -5.705, 5.964], [1.103, -5.705, 5.964], [-4.926, -4.945, 6.04], [3.102, -4.945, 6.04], [4.111, -7.618, 6.036], [2.071, -2.271, 6.036], [0.043, -4.558, 7.403], [8.071, -4.558, 7.403], [-0.96, -1.918, 7.4], [1.08, -7.266, 7.4], [7.036, -6.511, 7.582], [-0.992, -6.511, 7.582], [3.047, -6.474, 7.509], [1.007, -1.127, 7.509], [4.079, -9.185, 7.502], [2.039, -3.837, 7.502], [-2.009, -3.823, 7.6], [6.019, -3.823, 7.6], [6.102, -8.398, 8.037], [4.062, -3.05, 8.037], [5.085, -5.715, 8.037], [-2.943, -5.715, 8.037], [3.303, -7.934, 9.15], [1.263, -2.587, 9.15], [-5.841, -5.287, 9.165], [2.187, -5.287, 9.165], [-3.779, -4.519, 9.644], [4.249, -4.519, 9.644], [-0.744, -1.941, 9.602], [1.296, -7.289, 9.602], [0.192, -4.395, 9.602], [8.22, -4.395, 9.602], [5.31, -7.163, 9.653], [3.27, -1.815, 9.653], [7.332, -6.391, 9.768], [-0.696, -6.391, 9.768], [-1.842, -3.766, 9.885], [6.187, -3.766, 9.885], [4.159, -6.087, 11.1], [-3.87, -6.078, 11.17], [5.224, -8.72, 11.17], [3.181, -3.374, 11.17], [3.199, -8.048, 11.315], [1.167, -2.707, 11.327], [7.173, -7.911, 11.322], [-0.852, -7.897, 11.318], [6.189, -5.38, 11.303], [-1.828, -5.356, 11.319], [4.158, -10.592, 11.304], [2.125, -5.258, 11.308], [0.146, -4.548, 11.775], [8.16, -4.543, 11.779], [-0.826, -1.856, 11.73], [1.216, -7.205, 11.74], [-2.694, -4.081, 12.894], [5.349, -4.08, 12.81], [6.331, -6.794, 12.906], [-1.703, -6.771, 12.924], [8.381, -6.085, 13.362], [0.352, -6.068, 13.378], [5.378, -8.699, 13.381], [3.379, -3.354, 13.35], [4.303, -5.968, 13.297], [-3.666, -5.93, 13.357], [-0.701, -3.265, 13.378], [1.33, -8.613, 13.372], [3.337, -7.877, 13.53], [1.367, -2.552, 13.532], [-5.706, -5.23, 13.514], [2.324, -5.241, 13.534], [-1.706, -2.243, 14.967], [0.225, -7.569, 14.968], [-0.673, -4.865, 14.84], [7.333, -4.906, 14.908], [-2.81, -4.11, 15.104], [5.313, -4.235, 14.918], [1.243, -4.127, 14.992], [3.235, -9.44, 15.002], [0.243, -1.446, 14.972], [2.225, -6.805, 15.07], [6.222, -6.774, 15.028], [-1.796, -6.704, 15.056], [4.274, -6.023, 15.357], [-3.769, -6.026, 15.738], [5.322, -8.69, 15.578], [3.532, -3.33, 15.661], [-3.801, -7.853, 17.123], [-2.316, -5.308, 17.581], [-7.096, -7.93, 17.162], [-0.447, -7.939, 17.226], [0.771, -5.245, 17.504], [1.415, -10.524, 17.134], [2.657, -7.954, 17.622], [-2.15, -10.518, 17.198], [4.714, -10.454, 17.12], [5.93, -7.849, 17.553], [-3.451, -9.687, 19.832], [-2.041, -7.11, 19.849], [-0.673, -4.274, 19.902], [-0.165, -9.731, 19.798], [1.027, -6.976, 19.918], [1.639, -12.349, 19.885], [3.021, -9.755, 19.894], [4.315, -6.944, 19.918], [-5.252, -7.0, 19.811], [6.118, -9.685, 19.897], [-3.757, -7.839, 22.453], [-2.368, -5.165, 22.453], [-6.968, -7.839, 22.453], [-0.545, -7.839, 22.453], [0.843, -5.165, 22.453], [1.278, -10.513, 22.453], [2.666, -7.839, 22.453], [-1.934, -10.513, 22.453], [4.489, -10.513, 22.453], [5.877, -7.839, 22.453], [-3.612, -9.622, 24.967], [-2.223, -6.948, 24.967], [-0.835, -4.274, 24.967], [-0.4, -9.622, 24.967], [0.988, -6.948, 24.967], [1.422, -12.295, 24.967], [2.811, -9.622, 24.967], [4.199, -6.948, 24.967], [-5.435, -6.948, 24.967], [6.022, -9.622, 24.967]]}, "work_of_adhesion_is_capped": "The calculated work to part is larger than the metal's own work of cohesion, so the work of adhesion is the latter. The work to part is the interface's, and a margin of under about 0.1 J/m² doesn't settle which would break first.", "notes_on_the_results": {"warnings": ["The ceramic's top, from which the height is taken, is at its highest N, and 0.30 Å above the bare face's. Of the atoms in its outer 1 Å, 3 of 8 N have risen by 0.14 to 0.30 Å and 1 of 8 Mo has risen by 0.12 Å. The rest have kept their heights within 0.1 Å.", "By PET-MAD's energies of known phases, these two would react, by 0.92 eV an atom. This is their contact before any new phase has grown."]}, "run_times": ["search of a film's placings with PET-MAD (136 atoms): 130 s on 16 vCPUs (AMD EPYC).", "r²SCAN+rVV10 relaxation of a slab, 5 runs (40 to 136 atoms): 52 to 1,453 s each on 16 vCPUs (AMD EPYC, Intel Xeon)."]}